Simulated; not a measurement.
{"formula": "SrCa2BiN", "space_group": "P4/mmm", "property": "point defect", "of": {"defect": "Sr vacancy"}, "method": {"name": "DD-RSH-CAM supercell at one k-point, with the atoms held where r²SCAN+rVV10 left them after a search in PBEsol, and corrected for its size", "program": "VASP 6.6.1, with our DFT code for the band gap and the permittivities, and pydefect 0.10.1 for the correction"}, "notes": ["At a charge of 0 or above, the vacancy's holes can bond the anions around it in many ways. So further starting structures brought those anions together, or moved one towards the empty site. The most promising new structures, if any, were also relaxed in r²SCAN+rVV10, and count where it finds them clearly lower. A still lower one isn't ruled out.", "A shallow level's depth isn't the hybrid's own, since the model takes its mass and permittivity from the study in r²SCAN.", "The remaining notes are on the crystal's structure and ground state.", "The ground state's two gaps alone don't show whether spin–orbit coupling has inverted the bands.", "Without spin–orbit coupling, the gap in r²SCAN+rVV10 of a compound of Pb, Bi or Po can be far wider than the real one, as it is in PbTe and Bi₂Te₃.", "With spin–orbit coupling a gap in r²SCAN+rVV10 is usually too narrow, unless the bands are inverted, so it needn't be nearer the real one than the gap without."], "caution": "Some of these results are doubtful; see the notes after them.", "structure": {"cell": {"a": 4.905, "c": 5.155}, "sites": [["Sr", "1a", 0, 0, 0], ["Ca", "2e", 0, 0.5, 0.5], ["Bi", "1c", 0.5, 0.5, 0], ["N", "1b", 0, 0, 0.5]], "relaxed_in": "r²SCAN+rVV10", "starting_structure": "a calculated one from the Alexandria database"}, "values": {"host_band_gap_eV": 0.83, "stable_charges": [0, -1, -2], "further_charges_may_be_stable": true, "transition_levels": [{"charges": "0/-1", "above_valence_band_eV": 0.0, "below_conduction_band_eV": 0.83, "kind": "shallow acceptor"}, {"charges": "-1/-2", "above_valence_band_eV": 0.02, "below_conduction_band_eV": 0.82, "kind": "shallow acceptor"}]}, "ground_state": {"method": "r²SCAN+rVV10", "program": "our DFT code", "energy_above_hull_meV_per_atom": 20, "magnetic_order": "none"}, "notes_on_the_results": {"notes": ["Those differ slightly, which adds to the error of any difference between the runs, and can by itself fail a check.", "Charges from +2 to −2 were calculated, in a supercell of 50 atoms whose images lie 11.1 Å apart. There, at one mean-value k-point, away from Γ, VASP relaxed 23 defect structures with PBEsol, and then, with r²SCAN+rVV10, the best at each charge that the defect held. A relaxation stops, often at its first step in the second functional, once it is predicted to gain under 4 meV more in the first or 8 meV in the second, and that gain is counted. One that runs out of steps may have up to 50 meV left. The size correction (after Kumagai and Oba) uses a static permittivity of 24 to 31 by axis, from our DFT code's perturbation theory with r²SCAN. That functional gives this crystal a direct gap of only 0.51 eV, so the permittivity is a rough one, from a coarse k-mesh that avoids the points of high symmetry.", "VASP then ran DD-RSH-CAM on two of the defect's structures and on the perfect cell, with the atoms held. Those are the states that were stable in r²SCAN or might become so, and the hybrid hasn't tested any other charge. The valence-band top is the perfect cell's highest level, moved by r²SCAN's step from its k-point to the true top, and the gap of 0.8 eV is DD-RSH-CAM's by our DFT code. These values leave out spin–orbit coupling, which narrows the ground state's gap by 0.30 eV. DD-RSH-CAM's share of exact exchange falls from 100% at short range to 10% at long range, which is the inverse of the crystal's electronic permittivity, and is half way between at 0.4 Å.", "As the Fermi level rises through the gap, the defect's charge goes from 0 to −1, then −2. (0/−1) is shallow: no deeper state of its hole was found, and a hydrogen-like model with a calculated band mass of 0.22 free-electron masses binds it by under 0.01 eV. (−1/−2) is shallow: no deeper state of its hole was found, and a hydrogen-like model with a calculated band mass of 0.22 free-electron masses binds it by roughly 0.018 eV. No positive state was found to be stable in the gap.", "Counting from the valence-band top, the study from r²SCAN+rVV10's energies, in HSE06's gap of 0.8 eV, has (0/−1) shallow, under 0.01 eV from the valence-band top by a hydrogen-like model; (−1/−2) shallow, about 0.018 eV from the valence-band top by a hydrogen-like model.", "At a charge of −2, its 2 nearest N (at first 2.58 Å away) move about 0.15 Å outwards.", "In DD-RSH-CAM some of the charge is in a band at a charge of −1, so that state is left out.", "These further numbers aren't settled. A state at a charge of −1 isn't counted, since some of the charge is in a band. If it is counted, then by DD-RSH-CAM's own states, at −1 and −2, (−1/−2) lies 0.10 eV above the valence-band top. The energy of so spread a hole depends on the cell. At its one k-point, the perfect crystal's highest filled level lies 0.41 eV below the valence-band top, and the hole gains up to 0.17 eV by exchange with itself.", "The study in r²SCAN has these doubts, which the hybrid hasn't tested. With the Fermi level at the valence-band top, Ca on Sr's site and a distant vacancy of Ca together cost 0.6 eV less, so there this vacancy may turn into such a pair."], "on_the_method": {"known_error": "This sort of defect wasn't checked systematically, but donors' levels deeper than 0.1 eV were 0.4 eV from measured ones on average, and anion vacancies' 0.2 eV."}}, "run_times": {"this_property": ["Our DFT code, r²SCAN DFPT permittivity and Born charges with their ground state (5 atoms, 320 k-points, 3,211-point k-mesh for the density and further k-points of its own for the field's response): 25 s on 16 vCPUs (AMD EPYC).", "Our DFT code, RPA@r²SCAN dielectric matrix at one q-point with its ground state (5 atoms, 4 k-points, 1,113 empty bands, 150 eV screening cutoff): 13 s on 16 vCPUs (Intel Xeon).", "Our DFT code, DD-RSH-CAM single point (5 atoms, 128 k-points): 17 s on 16 vCPUs (Intel Xeon).", "Our DFT code, r²SCAN single point, 2 runs (5 atoms): 6 s (5×5×5 k-mesh) and 8 s (320 k-points) on 4 vCPUs (AMD EPYC).", "Our DFT code, r²SCAN single point with band energies, 2 runs (5 atoms, 192 k-points): 6 s (bands at 3 k-points) and 10 s (bands at 113 k-points) on 4 vCPUs (AMD EPYC).", "Our DFT code, HSE06 single point (5 atoms, 128 k-points): 16 s on 16 vCPUs (Intel Xeon).", "Our DFT code, r²SCAN single point with band energies (5 atoms, 216 k-points, bands at 4 k-points): 5 s on 4 vCPUs (Intel Xeon).", "Our DFT code, r²SCAN DFPT permittivity and Born charges with their ground state (5 atoms, 5×5×5 k-mesh): 3.0 min on 4 vCPUs (Intel Xeon).", "Our DFT code, r²SCAN DFPT Γ-point phonons with their ground state (5 atoms, 5×5×5 k-mesh): 9.0 min on 4 vCPUs (Intel Xeon).", "pydefect, finite-size charge corrections, 23 runs: 2 to 3 s each on 4 vCPUs, summing to 56 s.", "Its runs, timed or not, include those on the perfect crystal, and the semilocal search for the defect's structures."]}}